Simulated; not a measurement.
{"formula": "Ba2YCu3O7", "space_group": "Pmmm", "property": "relaxed structure and ground state", "method": {"name": "vdW-DF-cx", "program": "VASP 6.6.1", "in_general": "The crystal is relaxed with density functional theory in VASP, a plane-wave PAW code, using vdW-DF-cx, a nonlocal van der Waals functional, with spin. DFT starts from a learned potential's guess (PET-MAD or PET-OMat) where that lies near the starting structure, and from the starting structure too where the guess goes far. A few collinear magnetic orders are tried wherever a moment survives, and the relaxation keeps the starting symmetry unless such an order lowers it. All this is at 0 K, for perfectly ordered crystals, without zero-point energy, spin–orbit coupling or a Hubbard U. VASP gives the energies, forces and stresses, and our own optimiser moves the atoms and the cell, with the stress corrected for the finite cutoff."}, "values": {"volume_Å3_per_atom": 13.06, "density_g_per_cm3": 6.52, "formation_energy_eV_per_atom": -1.975, "band_gap_eV": 0.0, "magnetic_order": "none"}, "structure": {"cell": {"a": 3.797, "b": 3.881, "c": 11.518}, "sites": [["Ba", "2q", 0, 0, 0.3186], ["Y", "1a", 0, 0, 0], ["Cu", "1h", 0.5, 0.5, 0.5], ["Cu", "2t", 0.5, 0.5, 0.1478], ["O", "1d", 0.5, 0, 0.5], ["O", "2r", 0, 0.5, 0.1219], ["O", "2s", 0.5, 0, 0.1233], ["O", "2t", 0.5, 0.5, 0.3379]], "relaxed_in": "vdW-DF-cx", "starting_structure": "a measured one from the Crystallography Open Database", "before_relaxation": {"space_group": "Pmmm", "cell": {"a": 3.814, "b": 3.881, "c": 11.639}, "sites": [["Ba", "2q", 0, 0, 0.3173], ["Y", "1a", 0, 0, 0], ["Cu", "1h", 0.5, 0.5, 0.5], ["Cu", "2t", 0.5, 0.5, 0.1455], ["O", "1d", 0.5, 0, 0.5], ["O", "2r", 0, 0.5, 0.1225], ["O", "2s", 0.5, 0, 0.123], ["O", "2t", 0.5, 0.5, 0.3412]]}}, "measured": ["Measured at an unlisted temperature: a = 3.814 Å, b = 3.881 Å and c = 11.639 Å (Capponi et al., Europhysics Letters (EPL), 1987; COD 1001455). The relaxed volume is 1.5% smaller. In the measured cell, the relaxed fractional coordinates put every atom within 0.04 Å of its measured place."], "notes_on_the_results": {"notes": ["Relaxed Ba₂YCu₃O₇: space group Pmmm, 13 atoms in the primitive cell, 13.06 Å³ per atom, 6.52 g/cm³", "Neighbours: Ba has 10 O at 2.72 to 2.98 Å. Y has 8 O (4 at 2.37 and 4 at 2.40 Å) [YO₈ cube]. Cu1 has 4 O (2 at 1.87 and 2 at 1.94 Å) [CuO₄ square]. Cu2 has 5 O (2 at 1.92, 2 at 1.96 and 1 at 2.19 Å) [CuO₅ square pyramid]. O1 has 2 Cu at 1.94 Å (180° apart) and 4 Ba at 2.82 Å. O2 and O3 have 2 Cu at 1.92 to 1.96 Å (162 to 163° apart), 2 Y at 2.37 to 2.40 Å and 2 Ba at 2.94 to 2.98 Å. O4 has 2 Cu at 1.87 and 2.19 Å (180° apart) and 4 Ba at 2.72 Å. The shortest Y–Cu distance is 3.20 Å, Ba–Cu 3.35 Å, Cu–Cu 3.40 Å, Ba–Y 3.67 Å, Ba–Ba 3.80 Å and Y–Y 3.80 Å.", "Formation energy: −1.975 eV per atom, from bcc Ba (space group Im-3m), hcp Y (space group P6_3/mmc), fcc Cu (space group Fm-3m) and O₂ molecules.", "Magnetism: no moments. No lower state came from starting with parallel or opposed spins.", "Band gap (vdW-DF-cx): none, so it is a metal. The density of states at the Fermi level, averaged over about 0.1 eV, is 0.28 per eV per atom."]}, "run_times": {"this_calculation": ["VASP, vdW-DF-cx single point, 8 runs (13 atoms): from 60 s (96 k-points, light settings) to 3.2 min (100 k-points, spin-polarised, light settings) on 16 vCPUs, summing to 15 min.", "VASP, vdW-DF-cx single point, 4 runs (26 atoms, 48 k-points, spin-polarised, light settings): 3.9 to 15 min each on 32 vCPUs (AMD EPYC), summing to 31 min.", "The learned potential PET-OMat, finite-difference Hessian to precondition DFT's relaxation, 2 runs (13 atoms): 10 to 11 s each on 4 vCPUs (AMD EPYC).", "VASP, vdW-DF-cx relaxation, 2 runs (13 atoms): 5.0 min (120 k-points, 4 steps) and 8.7 min (270 k-points, 3 steps) on 16 vCPUs.", "VASP, vdW-DF-cx single point with band energies (13 atoms, 270 k-points, bands at 142 k-points): 5.1 min on 16 vCPUs (Intel Xeon).", "Together these used 25 vCPU-hours."]}}